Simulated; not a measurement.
{"material": "amorphous SiO₂/largely crystalline HfO₂ with an oxide layer of 75% Mg and 25% V", "family": "dipole layers between amorphous silica and largely crystalline hafnia", "design": {"dopant": "V", "codopant": "Mg", "share": 75}, "added_cations_1e14_per_cm2": {"Mg": 5.44, "V": 1.81}, "method": "Learned potentials made this structure. NEP89 quenched the two films, and PET-MAD relaxed them, and then, with every mass set to 25 u, melted the middle of the stack at 5000 K, held it at 3200 K for 4.5 ps, cooled it to 1400 K in 9 ps and then to 100 K, and relaxed it. r²SCAN at 500 eV (PAW, Γ point, dipole correction) then relaxed it for up to 12 steps, towards 0.12 eV/Å. Atoms tagged 0 stayed where the potentials put them, and those tagged 2 moved as one body. The undoped stacks' and crystalline oxides' values were calculated beforehand in the DFT code, with the same PAW files. A threshold shift is the vacuum step of a blank, which is the same stack with a layer of HfO₂, less this stack's.", "check_against_measurements": "This method missed its check: for six elements, differences between mean shifts were 0.32 V off, where 0.25 was allowed and predicting no change gives 0.44. That supports a large change's direction, and not its size. The other quantities are unchecked. No measured shift was compared for V.", "limits": "There is no silicon channel, gate metal or fixed charge, and the layer was put at the interface by hand. The potentials have no explicit long-range electrostatics. PET-MAD's energies favour large dipoles more than r²SCAN's do, so it probably exaggerates differences between layers. The slab's free faces can set its gap. The melt's height is fixed by an assumed volume for each oxide, which the added thickness mostly repeats.", "note": "This is one small glass. Its step scatters from glass to glass by 0.6 to 1.2 V, depending on the layer, so only the mean of many is a prediction. A state's shares are as the DFT code divides it among the atoms, and another division would give other shares.", "zero_of_the_shifts": "The blank only adds HfO₂ to HfO₂, which should shift nothing, yet its vacuum step lies 0.26 ± 0.05 V from that of the stack with no layer, for an unknown cause. So the zero of these shifts is unsure by about that much, and those from the blank were mostly more negative than the measured ones.", "threshold_shift_of_all_cells_V": {"mean": -0.298, "standard_error": 0.081, "cells": 127, "mean_from_the_stack_with_no_layer": -0.029}, "r2SCAN": {"vacuum_step_hafnia_less_silica_eV": -1.235, "slab_gap_eV": 2.233, "highest_filled_state_shares": {"Si": 0.01, "O": 0.93, "Hf": 0.04, "Mg": 0.02, "V": 0.01}, "lowest_empty_state_shares": {"Si": 0.0, "O": 0.26, "Hf": 0.03, "Mg": 0.01, "V": 0.7}, "threshold_shift_V": -0.169, "largest_force_left_eV_per_angstrom": 0.204, "dopants": {"Mg": {"effective_coordination_number": 4.56, "oxygen_bond_angstrom": 2.055, "share_of_its_oxygens_on_Si": 0.35, "share_of_its_oxygens_on_Hf": 0.55}, "V": {"effective_coordination_number": 3.81, "oxygen_bond_angstrom": 1.699, "share_of_its_oxygens_on_Si": 0.25, "share_of_its_oxygens_on_Hf": 0.5}}, "Si_O_Si_bridges": 43, "oxygens_on_one_Si": 10, "O_O_bonds": 0}, "structure_from_the_learned_potentials": {"cell_angstrom": [10.5, 10.5, 28.0], "elements": "Si O Si O O Si Si O Si O O O O Si O Si O O O O Si O Si O O Si Si Si O O O O Si O O Si O O O Si O O O Si O Si O O O O O O O Si Si O O O O O O O Si Si Si O Si O O Si O O O Hf O O O Hf Hf O Hf O O O O O O O O O O Hf O O O Hf O O O Hf O O O O O Hf O O O Hf O Hf O Hf Hf O Hf O O O O O Hf Hf O Hf Hf O O O Hf O Hf Hf O O Hf O O O Hf O Hf Hf Mg O V O Mg O O Mg Mg Mg O Mg O O O V O O O", "tags": "0000110001101111111110100001111010101101010011010100110011100000000011001221112122121221222111111121221122212212212212111222111122122112212221111111111111111111111", "positions_angstrom": [[4.75, 7.036, 8.503], [2.42, 5.132, 5.757], [0.911, 1.338, 6.022], [9.968, 1.146, 5.253], [8.079, 0.575, 11.805], [7.208, 5.571, 9.121], [4.015, 5.354, 6.135], [6.361, 6.863, 8.713], [9.177, 10.267, 5.686], [10.155, 7.5, 9.612], [5.446, 0.886, 11.709], [8.077, 5.046, 7.856], [10.391, 4.829, 9.496], [4.142, 0.64, 10.788], [6.253, 4.535, 9.902], [2.952, 3.013, 14.52], [2.114, 4.22, 10.56], [10.173, 10.006, 12.469], [4.512, 0.721, 9.213], [1.905, 8.768, 9.601], [1.48, 4.801, 9.155], [4.184, 5.686, 7.744], [3.015, 8.307, 10.727], [8.884, 2.545, 7.968], [4.571, 6.675, 5.347], [6.017, 2.934, 6.11], [1.333, 4.062, 6.351], [6.881, 1.449, 11.243], [2.522, 7.568, 12.094], [6.689, 5.37, 12.577], [3.612, 9.71, 11.23], [9.097, 10.41, 7.326], [9.763, 6.098, 10.347], [2.568, 8.235, 5.366], [3.064, 1.81, 11.06], [8.727, 3.839, 6.995], [0.984, 6.524, 14.209], [6.994, 1.322, 9.621], [7.56, 3.459, 5.905], [10.207, 9.752, 14.132], [10.188, 4.301, 6.357], [7.017, 2.958, 11.79], [1.618, 2.688, 5.516], [0.97, 7.788, 8.719], [1.797, 6.347, 8.786], [9.673, 0.732, 11.468], [4.386, 8.223, 7.443], [10.177, 2.14, 12.08], [6.209, 0.022, 7.362], [9.85, 0.716, 9.81], [0.701, 8.116, 7.184], [10.209, 9.089, 5.166], [9.276, 8.605, 14.913], [3.101, 3.342, 11.539], [6.171, 10.5, 5.732], [0.667, 1.459, 7.622], [8.178, 6.084, 10.285], [2.275, 3.371, 12.975], [4.115, 7.38, 9.955], [5.818, 1.536, 5.27], [7.659, 10.104, 5.156], [1.819, 3.884, 7.872], [4.148, 8.184, 5.82], [5.887, 1.155, 8.472], [1.2, 8.951, 5.88], [4.926, 4.071, 5.717], [9.696, 1.158, 8.212], [5.078, 9.391, 5.231], [10.1, 5.765, 11.873], [6.124, 4.318, 11.533], [1.77, 10.483, 5.892], [5.759, 2.565, 7.681], [1.495, 7.821, 19.125], [4.327, 2.605, 22.42], [0.327, 9.608, 20.831], [6.802, 4.382, 19.064], [4.216, 7.844, 18.856], [5.659, 9.594, 18.768], [6.993, 7.855, 21.317], [4.564, 9.21, 16.812], [4.33, 6.103, 22.419], [3.184, 0.855, 22.842], [9.696, 0.735, 18.161], [5.626, 7.853, 22.789], [1.633, 6.108, 17.171], [0.329, 6.107, 20.831], [5.577, 9.607, 20.833], [9.624, 8.105, 18.1], [0.374, 4.354, 22.786], [8.103, 2.605, 21.028], [8.105, 6.105, 21.026], [2.912, 4.378, 17.512], [4.278, 6.028, 16.996], [6.424, 7.901, 15.039], [4.312, 4.34, 18.954], [5.522, 6.163, 18.732], [4.292, 0.726, 18.504], [1.536, 0.86, 19.197], [8.433, 4.355, 22.839], [0.186, 6.119, 18.642], [5.574, 2.606, 20.833], [3.185, 7.856, 22.841], [9.837, 4.159, 13.99], [7.726, 1.916, 14.784], [0.324, 2.604, 20.828], [9.579, 2.604, 22.416], [3.183, 4.356, 22.844], [5.655, 0.326, 14.96], [5.625, 4.354, 22.789], [9.582, 9.604, 22.42], [6.684, 0.79, 19.27], [9.578, 6.104, 22.416], [0.377, 0.856, 22.788], [8.03, 4.366, 17.338], [1.742, 4.355, 21.315], [2.855, 9.606, 21.029], [2.811, 1.021, 17.124], [5.578, 6.104, 20.832], [1.884, 9.623, 17.21], [7.157, 9.569, 16.991], [1.518, 4.479, 19.128], [8.436, 0.857, 22.844], [4.329, 9.605, 22.418], [6.992, 0.855, 21.318], [2.298, 4.19, 15.441], [0.41, 9.71, 18.7], [8.447, 7.726, 16.548], [4.306, 2.721, 16.952], [2.852, 2.606, 21.03], [2.856, 6.104, 21.029], [5.487, 2.51, 18.706], [5.625, 0.857, 22.79], [1.742, 0.854, 21.314], [2.922, 7.772, 17.338], [10.008, 0.622, 14.94], [8.104, 9.605, 21.035], [1.744, 7.855, 21.315], [1.715, 2.635, 17.464], [8.435, 7.852, 22.843], [0.376, 7.856, 22.787], [6.991, 4.355, 21.315], [9.541, 3.051, 16.878], [6.04, 2.589, 15.38], [0.081, 2.624, 18.627], [0.414, 5.03, 15.405], [4.528, 4.012, 11.634], [5.911, 9.394, 15.746], [9.471, 5.913, 16.643], [8.707, 1.242, 16.457], [9.487, 4.487, 18.906], [1.255, 9.177, 14.225], [0.423, 3.988, 12.322], [5.699, 6.078, 15.553], [8.543, 5.308, 13.061], [3.224, 7.62, 15.116], [9.406, 2.256, 13.958], [6.78, 4.453, 15.588], [6.987, 6.372, 17.229], [4.522, 3.207, 14.227], [2.066, 7.695, 13.873], [2.669, 1.538, 15.151], [6.947, 2.464, 17.285], [6.72, 7.898, 19.256]]}, "structure_after_r2SCAN": {"cell_angstrom": [10.5, 10.5, 28.0], "elements": "Si O Si O O Si Si O Si O O O O Si O Si O O O O Si O Si O O Si Si Si O O O O Si O O Si O O O Si O O O Si O Si O O O O O O O Si Si O O O O O O O Si Si Si O Si O O Si O O O Hf O O O Hf Hf O Hf O O O O O O O O O O Hf O O O Hf O O O Hf O O O O O Hf O O O Hf O Hf O Hf Hf O Hf O O O O O Hf Hf O Hf Hf O O O Hf O Hf Hf O O Hf O O O Hf O Hf Hf Mg O V O Mg O O Mg Mg Mg O Mg O O O V O O O", "tags": "0000110001101111111110100001111010101101010011010100110011100000000011001221112122121221222111111121221122212212212212111222111122122112212221111111111111111111111", "positions_angstrom": [[4.75, 7.036, 8.503], [2.42, 5.132, 5.757], [0.911, 1.338, 6.022], [9.968, 1.146, 5.253], [8.085, 0.653, 11.768], [7.262, 5.619, 9.12], [4.015, 5.354, 6.135], [6.361, 6.863, 8.713], [9.177, 10.267, 5.686], [10.265, 7.551, 9.75], [5.425, 0.932, 11.656], [8.077, 5.046, 7.856], [10.34, 4.916, 9.452], [4.142, 0.666, 10.721], [6.452, 4.511, 9.942], [3.33, 3.05, 14.194], [2.032, 4.278, 10.506], [10.169, 10.02, 12.407], [4.536, 0.61, 9.159], [1.97, 8.836, 9.434], [1.418, 4.846, 9.101], [4.184, 5.686, 7.744], [3.032, 8.396, 10.587], [8.884, 2.545, 7.968], [4.571, 6.675, 5.347], [6.017, 2.934, 6.11], [1.333, 4.062, 6.351], [6.87, 1.518, 11.253], [2.478, 7.534, 11.828], [6.651, 5.47, 12.623], [3.538, 9.78, 11.221], [9.097, 10.41, 7.326], [9.742, 6.146, 10.404], [2.568, 8.235, 5.366], [3.138, 1.922, 10.809], [8.727, 3.839, 6.995], [1.138, 6.641, 13.938], [6.962, 1.433, 9.631], [7.56, 3.459, 5.905], [10.39, 9.719, 14.022], [10.188, 4.301, 6.357], [6.937, 3.01, 11.91], [1.618, 2.688, 5.516], [0.97, 7.788, 8.719], [1.808, 6.366, 8.735], [9.678, 0.78, 11.46], [4.386, 8.223, 7.443], [10.297, 2.142, 12.065], [6.209, 0.022, 7.362], [9.839, 0.744, 9.798], [0.701, 8.116, 7.184], [10.209, 9.089, 5.166], [9.503, 8.552, 14.789], [3.154, 3.432, 11.333], [6.171, 10.5, 5.732], [0.667, 1.459, 7.622], [8.183, 6.295, 10.223], [2.44, 3.36, 12.796], [4.174, 7.452, 9.938], [5.818, 1.536, 5.27], [7.659, 10.104, 5.156], [1.819, 3.884, 7.872], [4.148, 8.184, 5.82], [5.887, 1.155, 8.472], [1.2, 8.951, 5.88], [4.926, 4.071, 5.717], [9.696, 1.158, 8.212], [5.078, 9.391, 5.231], [9.978, 5.653, 11.897], [6.125, 4.406, 11.546], [1.77, 10.483, 5.892], [5.759, 2.565, 7.681], [2.145, 7.88, 18.625], [4.979, 2.685, 21.892], [0.979, 9.689, 20.303], [7.433, 4.502, 18.557], [4.864, 7.924, 18.312], [6.196, 9.69, 18.235], [7.645, 7.935, 20.789], [4.915, 9.444, 16.337], [4.982, 6.184, 21.89], [3.836, 0.936, 22.313], [10.168, 0.739, 17.9], [6.278, 7.934, 22.261], [2.099, 6.165, 16.688], [0.981, 6.187, 20.303], [6.23, 9.688, 20.305], [10.19, 8.119, 17.888], [1.026, 4.435, 22.258], [8.755, 2.685, 20.5], [8.758, 6.186, 20.498], [3.436, 4.444, 17.062], [4.756, 6.068, 16.47], [6.389, 8.09, 14.369], [4.924, 4.422, 18.461], [6.054, 6.212, 18.165], [4.838, 0.814, 18.125], [2.139, 0.895, 18.673], [9.086, 4.435, 22.311], [0.735, 6.162, 18.2], [6.227, 2.686, 20.304], [3.837, 7.936, 22.312], [10.238, 4.157, 13.982], [8.177, 1.828, 14.442], [0.976, 2.684, 20.3], [10.231, 2.684, 21.888], [3.835, 4.436, 22.316], [5.953, 0.504, 14.442], [6.277, 4.434, 22.26], [10.234, 9.684, 21.891], [7.29, 0.864, 18.724], [10.23, 6.184, 21.888], [1.029, 0.936, 22.26], [8.605, 4.391, 16.862], [2.394, 4.436, 20.787], [3.507, 9.686, 20.501], [3.317, 1.049, 16.732], [6.23, 6.185, 20.304], [2.358, 9.664, 16.719], [7.53, 9.682, 16.446], [2.149, 4.597, 18.676], [9.088, 0.937, 22.315], [4.981, 9.686, 21.89], [7.644, 0.935, 20.79], [2.762, 4.278, 15.088], [0.968, 9.744, 18.224], [8.787, 7.828, 16.534], [4.763, 2.748, 16.503], [3.504, 2.686, 20.502], [3.508, 6.184, 20.501], [5.984, 2.57, 18.229], [6.277, 0.937, 22.262], [2.394, 0.935, 20.786], [3.43, 7.831, 16.855], [10.353, 0.506, 14.969], [8.756, 9.686, 20.507], [2.396, 7.935, 20.787], [2.203, 2.699, 17.031], [9.087, 7.933, 22.315], [1.028, 7.937, 22.259], [7.643, 4.435, 20.787], [9.937, 2.912, 16.461], [6.51, 2.617, 14.879], [0.585, 2.6, 18.164], [0.924, 5.175, 15.145], [4.512, 4.237, 11.386], [6.207, 9.537, 15.18], [9.923, 6.009, 16.41], [8.911, 1.122, 16.305], [10.098, 4.449, 18.428], [1.472, 9.248, 13.948], [0.522, 3.996, 12.192], [6.095, 6.058, 14.726], [8.567, 4.984, 13.275], [3.512, 7.677, 14.713], [10.029, 2.254, 14.125], [7.414, 4.476, 14.962], [7.366, 6.387, 16.574], [4.881, 3.289, 13.834], [2.241, 7.768, 13.585], [3.053, 1.569, 14.781], [7.36, 2.571, 16.783], [7.443, 7.987, 18.591]]}, "run_times": ["melt and quench of 2 cells with the learned potential PET-MAD, 64 runs (163 atoms): 3,228 to 6,364 s each on 4 vCPUs (AMD EPYC, Intel Xeon).", "r²SCAN relaxation, 128 runs (163 atoms): 107 to 753 s each on 16 vCPUs (AMD EPYC, Intel Xeon).", "HSE06 single point, 4 runs (163 atoms): 547 to 902 s each on 16 vCPUs (AMD EPYC, Intel Xeon)."]}